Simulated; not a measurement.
{"formula": "BaAg2SnS4", "space_group": "I222", "property": "the gap and the moments in HISS, a hybrid with two range separations", "method": {"name": "a middle-range hybrid, starting from the crystal as relaxed in r²SCAN", "program": "dft", "run_in": "HISS", "in_general": "HISS has exact exchange only at middle range (Lucero et al., 2012). Spin–orbit coupling and zero-point motion are left out. Allowing for those, in our tests it usually beat HSE06 in main-group semiconductors above 1.5 eV (tetrahedral ones mostly within 0.3), copper and silver halides, and wide-gap ionic crystals, though there it stays too narrow. Narrower gaps were too wide, and transition-metal oxides' by up to 3 eV. The DFT code gives the levels and the moments, and our own scripts find the band edges among them.", "caveats": ["The authors of HISS fitted its three parameters partly to the band gaps of a small set of solids, and this crystal may have been among them."]}, "notes": ["The DFT code calculated the crystal as relaxed in r²SCAN, with no atom moved, in HISS, which has exact exchange only at middle range, on PBE: at most 36%, where two electrons are 0.8 Å apart, and none where they meet or are far apart."], "values": {"band_gap_by_HISS_in_eV": 1.84, "excess_of_the_least_direct_gap_over_the_band_gap_by_HISS_in_eV": 0.47}, "structure": {"cell": {"a": 6.862, "b": 7.232, "c": 8.188}, "sites": [["Ag", "4i", 0, 0, 0.3134], ["Ba", "2b", 0.5, 0, 0], ["Sn", "2d", 0, 0.5, 0], ["S", "8k", 0.2031, 0.3088, 0.1701]], "relaxed_in": "r²SCAN", "starting_structure": "a measured one from the Crystallography Open Database"}, "notes_on_the_results": {"notes": ["Band gap (HISS): 1.84 eV, indirect, from the zone-boundary point k = (0, 0, 1) to Γ. The least direct gap is 2.31 eV, at the zone-boundary point k = (0, 0, 1). r²SCAN's own gap is 0.82 eV, and its least direct gap is 1.30 eV. Here k is in the reciprocal axes of the conventional cell."]}, "run_times": {"this_calculation": ["HISS single point (8 atoms, 96 k-points): 17 min on 16 vCPUs (Intel Xeon)."]}}